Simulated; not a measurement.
{"formula": "YAu5", "space_group": "Cm", "property": "Bader charges", "method": {"name": "r²SCAN, with Bader's analysis of the density", "program": "our DFT code", "known_error": "In our tests on over 100 crystals, our DFT code's and VASP's mean charges of an element differed by 0.01 e in the median, and by about 0.3 e at most, in perchlorates, where our DFT code's match a calculation with all the electrons."}, "notes": ["A Bader charge is not an oxidation state: in a salt it's usually smaller, and in an alloy it also counts how the atoms share the space.", "Our own script averages the atoms' charges, and gives any maximum of the density on a bond between two like atoms of a non-metal or metalloid to those atoms.", "Electrons between the atoms, as in an electride, count as an atom's unless the density has a maximum there.", "The values leave out spin–orbit coupling."], "values": {"mean_charges_e": {"Y": 1.9, "Au": -0.38}, "mean_basin_volumes_Å3": {"Y": 15.0, "Au": 20.3}}, "structure": {"cell": {"a": 9.481, "b": 5.46, "c": 5.476, "beta": 124.56}, "sites": [["Y", "2a", 0, 0, 0], ["Au", "2a", 0.2423, 0, 0.7438], ["Au", "2a", 0.5946, 0, 0.3223], ["Au", "2a", 0.6424, 0, 0.8681], ["Au", "4b", 0.3696, 0.25, 0.3948]], "relaxed_in": "r²SCAN", "starting_structure": "a calculated one from the Alexandria database"}, "ground_state": {"method": "r²SCAN", "program": "our DFT code", "energy_above_hull_meV_per_atom": 50, "magnetic_order": "none"}, "run_times": {"this_property": ["Our DFT code, r²SCAN single point with Bader charges (6 atoms, 9×9×9 k-mesh): 86 s on 4 vCPUs (Intel Xeon)."]}}